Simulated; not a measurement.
{"formula": "HfVGaN", "space_group": "P-3m1", "property": "relaxed structure and formation energy", "method": {"name": "r²SCAN", "program": "dft", "known_error": "On magnetic metals in our tests, it missed measured formation enthalpies by 0.08 eV per atom and volumes by 2% on average. Its competing phases and elements may have used any of our builds. Put on one zero, their energies agreed within 0.13 meV per atom in nine of ten, but about one magnetic run in fifty ended in another state."}, "notes": ["A learned potential took the relaxation's first steps, and DFT finished it. No distortion of lower symmetry was looked for, except any that an order of spins or orbitals brings, so the crystal may be unstable against one.", "The values with spin–orbit coupling rest on a further run, with no atom moved and the spins started along c. All the others leave it out.", "The hull is built from a list of measured and predicted phases of these elements, in the same method. Most of those were relaxed by a learned potential and then loosely by DFT, which in a few left the potential's cell as it was.", "In our tests the cohesive energies of 22 transition metals missed by 0.4 eV per atom on average, and a compound carries its elements' errors in proportion.", "The states at the Fermi level are averaged over about 0.1 eV.", "A label such as N1 counts that element's sites, in the structure's order.", "Our list of phases has no other structure of this formula, so none was compared."], "caution": "Some of these results are doubtful; see the notes after them.", "structure": {"cell": {"a": 3.115, "c": 13.092}, "sites": [["Hf", "2d", "1/3", "2/3", 0.0992], ["V", "2d", "1/3", "2/3", 0.4268], ["Ga", "2d", "1/3", "2/3", 0.7291], ["N", "1a", 0, 0, 0], ["N", "1b", 0, 0, 0.5]], "relaxed_in": "r²SCAN", "before_relaxation": {"source": "a calculated one from the Open Quantum Materials Database", "space_group": "P-3m1", "cell": {"a": 3.103, "c": 13.119}, "sites": [["Hf", "2d", "1/3", "2/3", 0.0997], ["V", "2d", "1/3", "2/3", 0.4274], ["Ga", "2d", "1/3", "2/3", 0.7275], ["N", "1a", 0, 0, 0], ["N", "1b", 0, 0, 0.5]]}}, "values": {"formation_energy_eV_per_atom": -0.996, "energy_above_hull_meV_per_atom": 114, "cohesive_energy_eV_per_atom": 5.66, "band_gap_eV": 0.0, "states_at_fermi_level_per_eV_per_atom": 0.33, "unenhanced_sommerfeld_coefficient_mJ_per_K2_per_mol_of_atoms": 0.77, "density_g_per_cm3": 9.46, "volume_Å3_per_atom": 13.75, "magnetic_order": "antiferromagnetic", "kind_of_order_is_decided_in_this_method": true, "net_moment_μB_per_formula_unit": 0.0, "formation_energy_with_spin_orbit_eV_per_atom": -0.996, "band_gap_with_spin_orbit_eV": 0.0, "states_at_fermi_level_with_spin_orbit_per_eV_per_atom": 0.32, "dimensions_of_bonding": 3, "is_polar": false, "nearest_neighbours_Å": {"V–N": 2.04, "Hf–N": 2.22, "V–Ga": 2.72}, "neighbours": {"Hf": "3 N at 2.22 Å, 3 Ga at 2.88 Å and 9 Hf (6 at 3.11 and 3 at 3.16 Å)", "V": "3 N at 2.04 Å, 9 V (3 at 2.63 and 6 at 3.11 Å) and 3 Ga at 2.72 Å", "Ga": "3 V at 2.72 Å, 3 Hf at 2.88 Å and 6 Ga at 3.11 Å", "N1": "6 Hf at 2.22 Å [NHf₆ octahedron]", "N2": "6 V at 2.04 Å [NV₆ octahedron, angles 80 to 100°]"}, "lowest_mixture_of_other_formulas": [{"formula": "VGa", "space_group": "P4/mmm", "share_of_atoms": 0.5, "formation_energy_eV_per_atom": -0.301, "structure_is_by_analogy": true}, {"formula": "HfN", "space_group": "P6_3/mmc", "share_of_atoms": 0.5, "formation_energy_eV_per_atom": -1.918, "structure_is_from": "OQMD"}], "energy_above_that_mixture_meV_per_atom": 114}, "notes_on_the_results": {"notes": ["Through its 3 N, Hf shares edges with 3 Hf, and corners with 9 Hf (Hf–N–Hf 89 to 180°). Through its 3 N, V shares edges with 3 V, and corners with 9 V (V–N–V 100 to 180°). That count leaves out Ga.", "The formation energy is relative to hcp Hf, bcc V, α-Ga and N₂ molecules.", "The HfN in the mixture lies 39 meV per atom below a measured form, which is in space group Fm-3m (COD 1539063).", "Only some starts reach its moments, and DFT often gives such a metal moments that the real one lacks, so this one's may not be real."]}, "run_times": {"relaxation_and_ground_state": ["The learned potential PET-OMat, first guess at the structure, which DFT may not use (8 atoms): 11 s on 4 vCPUs (AMD EPYC).", "r²SCAN single point, 11 runs (8 atoms): from 6 s (144 k-points, spin-polarised) to 23 s (363 k-points, spin-polarised, light settings) on 4 vCPUs, summing to 2.4 min.", "r²SCAN single point, 7 runs (16 atoms, spin-polarised): from 12 s (225 k-points, light settings) to 31 s (288 k-points, light settings) on 16 vCPUs, summing to 2.4 min.", "r²SCAN relaxation, 6 runs: from 10 s (16 atoms, 225 k-points, spin-polarised, 6 steps) to 20 s (8 atoms, 432 k-points, spin-polarised, 6 steps) on 16 vCPUs, summing to 88 s.", "r²SCAN single point with band energies (16 atoms, 512 k-points, bands at 102 k-points, spin-polarised): 32 s on 16 vCPUs (Intel Xeon).", "r²SCAN single point with density of states (16 atoms, 144 k-points, 1,152-point k-mesh for the density of states, spin-polarised): 26 s on 16 vCPUs (Intel Xeon).", "r²SCAN+SOC single point with density of states (16 atoms, 144 k-points, 1,152-point k-mesh for the density of states): 1.9 min on 16 vCPUs (Intel Xeon).", "Together these used 2.0 vCPU-hours."]}}